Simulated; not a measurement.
{"formula": "Ba2Cu2CrF12", "space_group": "P-1", "property": "altermagnetism and spin splitting", "method": {"name": "r²SCAN+U (U = 3 eV on Cu and 1 eV on Cr)", "program": "dft", "known_error": "Its classing of a given order agreed with a second analysis for all 137 antiferromagnets in our tests, so it is as sure as the calculated order and structure."}, "notes": ["The remaining notes are on the crystal's structure and ground state.", "In our tests on five chlorides and bromides, the gap in r²SCAN with a U was up to 1.5 eV too narrow. We have tested no fluoride, whose gap may be several eV too narrow.", "r²SCAN+U can choose the wrong magnetic order, or give one to a crystal that really has none."], "values": {"is_altermagnet": false, "largest_spin_moment_within_a_sphere_μB": 1.7}, "structure": {"cell": {"a": 5.289, "b": 6.998, "c": 7.299, "alpha": 65.33, "beta": 70.03, "gamma": 72.4}, "sites": [["Ba", "2i", 0.2163, 0.291, 0.2837], ["Cu", "2i", 0.4504, 0.7153, 0.3307], ["Cr", "1a", 0, 0, 0], ["F", "2i", 0.0309, 0.7352, 0.0023], ["F", "2i", 0.0967, 0.8891, 0.2555], ["F", "2i", 0.2322, 0.4532, 0.56], ["F", "2i", 0.3292, 0.8481, 0.5312], ["F", "2i", 0.358, -0.0011, 0.8633], ["F", "2i", 0.4633, 0.4122, 0.867]], "relaxed_in": "r²SCAN+U (U = 3 eV on Cu and 1 eV on Cr)", "starting_structure": "a guess, made by putting other elements into another crystal's structure, and relaxing or resizing it with learned potentials"}, "ground_state": {"method": "r²SCAN+U", "program": "dft", "energy_above_hull_meV_per_atom": 5, "magnetic_order": "antiferromagnetic"}, "notes_on_the_results": {"notes": ["In the calculated order, spins are parallel out to 3.03 Å, and opposed in all of the Cr–Cu pairs at 3.54 Å and in all at 3.60 Å. The real crystal's pattern can be another.", "It isn't an altermagnet, since a translation takes one spin's atoms to the other's, which makes the two spins' bands the same at every k-point. None of the orders that were searched is one."]}}